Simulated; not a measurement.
{"formula": "BaCaAu4In2", "space_group": "R-3m", "property": "plasma frequency and Fermi velocity", "method": {"name": "r²SCAN", "program": "The DFT code and BoltzTraP2 26.3.1", "known_error": "In our tests on 28 metals, its plasma frequencies missed the measured ones by 13% in the median and were mostly too high, most of all in the magnets Fe and FeSn, at 1.7 and 2.6 times the measured."}, "notes": ["BoltzTraP2 interpolated the bands from 968 irreducible k-points. The sums over the Fermi surface are at 300 K, without spin–orbit coupling. The plasma frequency is Drude's, unscreened. All electrons are taken to have one mean free path λ, which isn't calculated. Correlations that make electrons heavier are left out."], "values": {"plasma_frequency_eV": 5.47, "rms_fermi_velocity_1e5_m_per_s": 7.66, "resistivity_times_mean_free_path_1e-16_ohm_m2": 13.5, "lowest_plasma_frequency_eV": 2.99, "highest_plasma_frequency_eV": 6.35, "resistivity_times_mean_free_path_along_best_axis_1e-16_ohm_m2": 10.4, "resistivity_times_mean_free_path_along_worst_axis_1e-16_ohm_m2": 34.6}, "structure": {"cell": {"a": 4.777, "c": 30.369}, "sites": [["Ba", "3a", 0, 0, 0], ["Ca", "3b", 0, 0, 0.5], ["Au", "6c", 0, 0, 0.1155], ["Au", "6c", 0, 0, 0.4011], ["In", "6c", 0, 0, 0.2394]], "relaxed_in": "r²SCAN", "starting_structure": "a calculated one from the Alexandria database"}, "ground_state": {"method": "r²SCAN", "program": "dft", "energy_above_hull_meV_per_atom": 75, "magnetic_order": "none"}, "notes_on_the_results": {"notes": ["The plasma frequency is 6.35 eV in the ab plane and 2.99 along c, with a root mean square of 5.47. On their own k-mesh, these sums have 0.49 states per eV and atom at the Fermi level.", "The resistivity times λ is 10.4 × 10⁻¹⁶ Ω m² in the ab plane and 34.6 along c, with a harmonic mean of 13.5."]}, "run_times": {"this_property": ["r²SCAN single point with band energies (8 atoms, 256 k-points, bands at 50 k-points): 19 s on 4 vCPUs (AMD EPYC).", "r²SCAN single point with band energies, 6 runs (8 atoms, 256 k-points): from 11 s (bands at 132 k-points) to 25 s (bands at 968 k-points) on 16 vCPUs (AMD EPYC), summing to 91 s.", "BoltzTraP2, band interpolation and Boltzmann transport, 4 runs (8 atoms, 5 bands): from 10 s (50 irreducible k-points) to 14 s (968 irreducible k-points) on 4 vCPUs (AMD EPYC), summing to 48 s.", "Together these used 29 vCPU-minutes."]}}